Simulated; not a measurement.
{"formula": "C6H8N2O2S2", "space_group": "P2_1/c", "property": "Bader charges", "method": {"name": "r²SCAN+rVV10, with Bader's analysis of the density", "program": "our DFT code", "known_error": "In our tests on over 100 crystals, our DFT code's and VASP's mean charges of an element differed by 0.01 e in the median, and by about 0.3 e at most, in perchlorates, where our DFT code's match a calculation with all the electrons."}, "notes": ["Sites are numbered by element in the order of the structure's list, and are given only where an element's atoms differ by 0.05 e or more.", "A Bader charge is not an oxidation state: in a salt it's usually smaller, and in an alloy it also counts how the atoms share the space.", "Our own script averages the atoms' charges, and gives any maximum of the density on a bond between two like atoms of a non-metal or metalloid to those atoms.", "The remaining notes are on the crystal's structure and ground state.", "In a crystal of molecules, the gap in r²SCAN+rVV10 was typically 35 to 45% narrower than by G₀W₀ in our tests."], "structure": {"cell": {"a": 7.966, "b": 8.399, "c": 11.935, "beta": 97.84}, "sites": [["C", "4e", 0.0759, 0.176, 0.4757], ["C", "4e", 0.1546, 0.1627, 0.9748], ["C", "4e", 0.2086, 0.0783, 0.0697], ["C", "4e", 0.3145, 0.6376, 0.4877], ["C", "4e", 0.3396, 0.6788, 0.2916], ["C", "4e", 0.3617, 0.6533, 0.8383], ["H", "4e", 0.0462, 0.6706, 0.0782], ["H", "4e", 0.0571, 0.147, 0.5622], ["H", "4e", 0.1576, 0.0846, 0.4464], ["H", "4e", 0.1873, 0.1315, 0.1495], ["H", "4e", 0.2532, 0.6776, 0.2126], ["H", "4e", 0.2452, 0.5847, 0.8205], ["H", "4e", 0.4614, 0.627, 0.2788], ["H", "4e", 0.4649, 0.5937, 0.8046], ["O", "4e", 0.0337, 0.0741, 0.7674], ["O", "4e", 0.3178, 0.1861, 0.7981], ["N", "4e", 0.2675, 0.5865, 0.3787], ["N", "4e", 0.2877, 0.5665, 0.5796], ["S", "4e", 0.1889, 0.095, 0.8438], ["S", "4e", 0.4176, 0.6787, 0.9902]], "relaxed_in": "r²SCAN+rVV10", "starting_structure": "a measured one from the Crystallography Open Database"}, "values": {"mean_charges_e": {"C": 0.27, "H": 0.08, "O": -1.37, "N": -1.35, "S": 1.61}, "charges_of_unlike_sites_e": {"C1": 0.0, "C2": -0.23, "C3": 0.53, "C4": 1.06, "C5": 0.34, "C6": -0.08, "H1": 0.04, "H2": 0.07, "H3": 0.04, "H4": 0.11, "H5": 0.08, "H6": 0.1, "H7": 0.07, "H8": 0.11, "N1": -1.39, "N2": -1.32, "S1": 3.07, "S2": 0.16}, "mean_basin_volumes_Å3": {"C": 8.8, "H": 6.1, "O": 18.6, "N": 13.5, "S": 15.4}}, "ground_state": {"method": "r²SCAN+rVV10", "program": "our DFT code", "energy_above_hull_meV_per_atom": 275, "magnetic_order": "none"}, "notes_on_the_results": {"notes": ["The remaining notes are on the crystal's structure and ground state.", "Its volume ends 7% smaller than in the measured structure from which it began. The calculation leaves out thermal and zero-point expansion."]}, "run_times": {"this_property": ["Our DFT code, r²SCAN+rVV10 single point with Bader charges (80 atoms, 60 k-points): 75 s on 16 vCPUs (Intel Xeon)."]}}